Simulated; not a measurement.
{"material": "perovskite SrHfO₃ with 2 interstitial H and 1 Sr vacancy in 8 formula units, in the lowest arrangement found, stress-free", "wanted": "its permittivity, soft modes and gap, as a capacitor's dielectric", "series": ["perovskite SrMO₃ with 2 interstitial H and 1 Sr vacancy in 8 formula units, in the lowest arrangement found, stress-free: M changes", "perovskite AHfO₃ with 2 interstitial H and 1 A vacancy in 8 formula units, in the lowest arrangement found, stress-free: A changes"], "method": "Plane-wave PAW DFT in VASP 6.6.1 (a patched build, r10), at 0 K and without spin, in a neutral periodic cell, Sr₇Hf₈H₂O₂₄. It has a cutoff of 600 eV, mostly the GW potentials, a correction for Pulay stress, and 8 k-points, moved a quarter of a step off Γ. The learned potential PET-MAD relaxed all 144 distinct arrangements of the added and missing atoms. It then searched for distortions from 222 shaken starts, and PBEsol relaxed its lowest 3 minima and went on from the lowest. The arrangements had two searches, of which the second and longer favoured symmetric ones, and replaced the first only if PBEsol put it 3 meV per formula unit lower. Each functional relaxed the atoms and the lattice itself, and went on downhill wherever a vibration at Γ was unstable, alone or with a strain, whose stiffness was taken from the learned potential. So only distortions with this cell's period were tried. Force constants are by central differences: along all 120 directions in PBEsol, and along the soft and polar ones (23 in r²SCAN+rVV10 and 24 in the LDA) in the others, with PBEsol's between the rest. Optical permittivities and Born charges are by perturbation theory, which VASP doesn't have for meta-GGAs. So each permittivity that is labelled r²SCAN+rVV10 has that functional's structure and forces, but PBEsol's optical part and Born charges on that structure. For fields of 1 MV/cm, the atoms are relaxed at fixed strain under the field's forces on their zero-field Born charges, with the symmetry that the field leaves. Gaps are on a finer mesh through Γ. A hybrid's is for the r²SCAN+rVV10 structure, as PBEsol's gap there plus the hybrid's change from it on a coarse mesh. The dielectric-dependent hybrid is PBE0 with its share of exact exchange set to 1 over PBEsol's mean optical permittivity there.", "definitions": "Permittivities are relative and at fixed strain, for one domain with classical ions at 0 K, and have no part from moving walls, hopping defects or carriers. a, b and c are the conventional axes of the ideal perovskite structure, as this cell deforms them. Where it shears them, values along a, b and c are along the three perpendicular directions that lie nearest to them. A mean is a third of the trace. A numerical range is for every force constant being 0.1 eV/Å² stiffer or softer, and a permittivity is given as over a value where a direction that carries a dipole is too flat to resolve. The permittivity between two fields is the change in electric displacement over the change in field, each applied to the relaxed cell. An axis's soft mode is the lowest transverse vibration that gives at least a tenth of the ions' permittivity along it, or else the one that gives most. Where several give about a tenth, a slight change in the forces can change which that is. A negative frequency is an imaginary one. A polar distortion is one that allows a polarisation which the ions on their ideal sites wouldn't, and may be only a dopant's off-centring. Shifts are from the nearest ideal sites, less the anions' mean shift. Their polarisation has no part from the electrons, and includes that of the atoms that move around a dopant or vacancy, which isn't ferroelectricity. Space groups hold within 0.012 Å, and coordinations are Hoppe's effective ones. A cell's framework is the bonds of the cations on Hf's sites, up to 1.3 times each one's mean length. The cell counts as its phase while it keeps most of the ideal framework's bonds, gains few others, and keeps roughly its shape, so it may be tilted, distorted, or rebuilt around a dopant.", "known_errors": ["Against measurements, where the first method is judged by marks that were set beforehand. In these checks alone, a cell with any polar distortion counts as having a 1/ε of 0, since none of the measured crystals is ferroelectric.", "1/ε of zirconates, hafnates, scandates and like perovskites at room temperature, in r²SCAN+rVV10, PBEsol and the LDA: 22 values are off by a mean 10%, 13% and 11%, or with signs −2.5%, −8% and −2.3% (mark 20%). That passes.", "1/ε between undoped oxides or their axes, in r²SCAN+rVV10, PBEsol and the LDA: 20 changes are off by 23%, 24% and 26% of their mean size (mark 50%); the sign is right in 20, 20 and 20 of 20 (mark 80%). That passes. Scored again afterwards, with each polar cell's own permittivity: 20 changes are off by 24%, 26% and 26% of their mean size; the sign is right in 20, 19 and 20 of 20.", "1/ε with doping or alloying, in rutile, perovskites and MgO, where Al in rutile has only a sign, in r²SCAN+rVV10, PBEsol and the LDA: 7 changes are off by 132%, 122% and 136% of their mean size (mark 50%); the sign is right in 8, 5 and 7 of 10 (mark 80%). That misses. Scored again afterwards, with each polar cell's own permittivity: 7 changes are off by 62%, 72% and 63% of their mean size; the sign is right in 8, 6 and 7 of 10.", "The permittivity in a field has no check against measurements for such oxides.", "Undoped oxides' soft modes at room temperature, in r²SCAN+rVV10, PBEsol and the LDA: 11 values are off by a mean 17%, 27% and 15%, or with signs −14%, −27% and −9% (mark 15%). That misses.", "Undoped oxides' lattice constants at room temperature, in r²SCAN+rVV10, PBEsol and the LDA: 12 values are off by a mean 0.2%, 0.3% and 1.2%, or with signs −0.2%, −0.3% and −1.2% (mark 0.5%). That passes.", "Undoped oxides' optical permittivity, which for the first method is PBEsol's on its structure, in r²SCAN+rVV10, PBEsol and the LDA: 7 values are off by a mean 15%, 16% and 15%, or with signs 15%, 16% and 15% (mark 10%). That misses.", "Undoped oxides' gaps, mostly optical ones, in HSE06, the dielectric-dependent hybrid, r²SCAN+rVV10, PBEsol and the LDA: 18 values are off by a mean 8%, 6%, 29%, 42% and 40%, or with signs −2.6%, 3.0%, −29%, −42% and −40% (mark 10%); 11 changes are off by 38%, 20%, 38%, 48% and 43% of their mean size (mark 50%); the sign is right in 10, 11, 10, 9 and 10 of 11 (mark 80%). That passes.", "A ferroelectric cell's permittivity is that of one frozen domain. So a dopant or strain that makes it more polar can lower it here, and yet raise it at room temperature, by bringing the Curie point nearer. No such permittivity has a check against measurements.", "A finer k-mesh moved a soft mode's force constant by up to 0.1 eV/Å² in rutile, anatase and SrTiO₃, which is about 3% of a permittivity of 100, and 30% of one of 1,000. Equivalent axes can differ by as much. Four cases were repeated whole on finer meshes, which moved their gaps by under 1%.", "In the first 63 repeats in Quantum ESPRESSO, with other potentials, PBEsol's 1/ε differed by a median 3%. Soft crystals differed more: KTaO₃'s permittivity was about 330 here and 2,500 there, and BaO's 109 and 75.", "A doped cell is one arrangement, and not an average over them. So the arrangement, and the cell's shape, can decide the sign of a change, and of a trend with the share.", "The learned potential slightly favours polar forms. Of the first 135 cells that were searched again from another seed, two ended lower, by 1 and 4 meV per formula unit. "], "static_permittivity_along_a_b_c": {"r²SCAN+rVV10": [25.2, 25.4, 26.8], "PBEsol": [27.8, 27.5, 28.9], "LDA": [26.6, 25.6, 26.9]}, "mean_static_permittivity": {"r²SCAN+rVV10": 25.8, "PBEsol": 28.1, "LDA": 26.4}, "principal_static_permittivities": {"r²SCAN+rVV10": [24.1, 25.2, 28.1], "PBEsol": [26.4, 27.8, 30.1], "LDA": [25.0, 26.6, 27.5]}, "optical_permittivity_along_a_b_c": {"PBEsol on the r²SCAN+rVV10 structure": [4.35, 4.19, 4.34], "PBEsol": [4.35, 4.19, 4.35], "LDA": [4.37, 4.22, 4.38]}, "along c (the most polarisable axis in PBEsol)": {"static_permittivity's_numerical_range": {"r²SCAN+rVV10": [26.0, 27.6], "PBEsol": [28.0, 30.0], "LDA": [26.1, 27.7]}, "permittivity_between_fields_of_±1_MV_per_cm": {"r²SCAN+rVV10": 26.7, "PBEsol": 29.0, "LDA": 26.9}, "polarisation_gained_in_each_field_uC_per_cm2": {"r²SCAN+rVV10": [2.26, 2.29], "PBEsol": [2.44, 2.51], "LDA": [2.26, 2.33]}, "energy_stored_in_each_field_J_per_cm3": {"r²SCAN+rVV10": [1.13, 1.15], "PBEsol": [1.21, 1.26], "LDA": [1.13, 1.17]}}, "soft_mode_along_a_b_c_per_cm": {"r²SCAN+rVV10": [182, 221, 85], "PBEsol": [174, 214, 81], "LDA": [179, 222, 83]}, "its_share_of_the_ions'_permittivity": {"r²SCAN+rVV10": [0.16, 0.15, 0.12], "PBEsol": [0.17, 0.14, 0.15], "LDA": [0.18, 0.13, 0.15]}, "the_cell's_lowest_and_highest_optical_vibration_per_cm": {"PBEsol": [58, 3577]}, "gap_eV": {"r²SCAN+rVV10": 4.48, "PBEsol": 3.91, "LDA": 3.88, "HSE06": 5.55, "dielectric-dependent hybrid": 6.15}, "dielectric-dependent_hybrid's_share_of_exact_exchange": 0.233, "space_group": {"r²SCAN+rVV10": "Pm, with a polar distortion", "PBEsol": "Pm, with a polar distortion", "LDA": "Pm, with a polar distortion"}, "a_b_c_A": {"r²SCAN+rVV10": [4.082, 4.096, 4.046], "PBEsol": [4.079, 4.094, 4.041], "LDA": [4.049, 4.056, 4.003]}, "angles_deg": {"r²SCAN+rVV10": [89.9, 90.0, 90.0], "PBEsol": [89.7, 90.0, 90.0], "LDA": [89.7, 90.0, 90.0]}, "volume_per_formula_unit_A3": {"r²SCAN+rVV10": 67.64, "PBEsol": 67.49, "LDA": 65.73}, "mean_polar_shift_of_Hf_along_a_b_c_A": {"r²SCAN+rVV10": [0.0, 0.01, 0.047], "PBEsol": [0.0, 0.011, 0.05], "LDA": [0.0, 0.013, 0.05]}, "polarisation_of_the_ions'_shifts_by_formal_charges_uC_per_cm2": {"r²SCAN+rVV10": 6.3, "PBEsol": 6.7, "LDA": 6.8}, "mean_angle_at_the_anions_that_join_octahedra_deg": {"r²SCAN+rVV10": 156.8, "PBEsol": 155.9, "LDA": 155.0}, "what_explains_them_in_r²SCAN+rVV10": {"by_element": {"Sr": {"mean_bond_A": 2.681, "shortest_bond_A": 2.521, "coordination": 8.3, "largest_shift_A": 0.29, "mean_PBEsol_born_charge_along_a_b_c_e": [2.5, 2.53, 2.48]}, "Hf": {"mean_bond_A": 2.076, "shortest_bond_A": 2.02, "coordination": 5.9, "largest_shift_A": 0.1, "mean_PBEsol_born_charge_along_a_b_c_e": [5.79, 5.33, 5.74]}, "O": {"largest_shift_A": 0.58, "mean_PBEsol_born_charge_along_a_b_c_e": [-2.69, -2.55, -2.67]}, "H": {"mean_bond_A": 0.969, "shortest_bond_A": 0.969, "coordination": 1.0, "largest_shift_A": 0.9, "mean_PBEsol_born_charge_along_a_b_c_e": [0.37, 0.44, 0.42]}}, "framework's_bonds": {"ideal": 48, "lost": 0, "new": 0}, "valence_edge": {"over_the_mean_potential_at_the_oxygen_cores_eV": 121.9, "elements'_shares": {"O": 0.96}}, "conduction_edge": {"over_the_mean_potential_at_the_oxygen_cores_eV": 126.38, "elements'_shares": {"Hf": 0.81, "Sr": 0.13, "O": 0.06}}}, "changes": {"from": "perovskite SrHfO₃, stress-free", "1000 over the mean static permittivity": {"r²SCAN+rVV10": 2.4, "PBEsol": 2.3, "LDA": 1.9, "methods_agree_on_the_sign": "yes"}, "the permittivity between fields of ±1 MV/cm along the most polarisable axis": {"r²SCAN+rVV10": -1.4, "PBEsol": -2.4, "LDA": -2.3, "methods_agree_on_the_sign": "yes"}, "the gap, in eV": {"r²SCAN+rVV10": -0.3, "PBEsol": -0.27, "LDA": -0.26, "HSE06": -0.31, "dielectric-dependent hybrid": -0.24, "methods_agree_on_the_sign": "yes"}}, "r²SCAN+rVV10_structure": {"cell_A": [[8.164, 0.0, 0.0], [0.0, 8.191, 0.011], [0.0, 0.011, 8.092]], "fractional_positions": {"Sr": "0.0000 0.0120 0.9986; 0.0000 0.0168 0.5305; 0.0000 0.5157 0.0083; 0.0000 0.5089 0.5234; 0.5000 0.9900 0.9869; 0.5000 0.9896 0.5109; 0.5000 0.4847 0.4943", "Hf": "0.2493 0.2395 0.2531; 0.2535 0.2548 0.7568; 0.2489 0.7599 0.2549; 0.2516 0.7473 0.7540; 0.7507 0.2395 0.2531; 0.7465 0.2548 0.7568; 0.7511 0.7599 0.2549; 0.7484 0.7473 0.7540", "O": "0.2692 0.1981 0.0033; 0.0000 0.2869 0.2189; 0.2052 0.9992 0.2951; 0.2249 0.2970 0.4980; 0.0000 0.2245 0.7686; 0.2628 0.0009 0.7104; 0.2208 0.7898 0.0038; 0.0000 0.6966 0.2696; 0.2973 0.4996 0.1952; 0.2745 0.6999 0.4987; 0.0000 0.7707 0.7194; 0.2182 0.5003 0.7885; 0.7308 0.1981 0.0033; 0.5000 0.2130 0.2882; 0.7948 0.9992 0.2951; 0.7751 0.2970 0.4980; 0.5000 0.2604 0.7133; 0.7372 0.0009 0.7104; 0.7792 0.7898 0.0038; 0.5000 0.8037 0.2413; 0.7027 0.4996 0.1952; 0.7255 0.6999 0.4987; 0.5000 0.7554 0.7673; 0.7818 0.5003 0.7885", "H": "0.3559 0.4993 0.0910; 0.6441 0.4993 0.0910"}}, "run_times": ["a search with the learned potential PET-MAD (41 atoms): 511 s on 16 vCPUs (Intel Xeon).", "a search with the learned potential PET-MAD (41 atoms): 400 s on 32 vCPUs (AMD EPYC).", "PBEsol relaxation in VASP, 4 runs (41 atoms): 445 to 759 s each on 32 vCPUs (AMD EPYC, Intel Xeon).", "PBEsol forces on displaced atoms in VASP, 9 runs (41 atoms): 1,592 to 2,708 s each on 32 vCPUs (AMD EPYC).", "r²SCAN+rVV10 relaxation in VASP (41 atoms): 1,399 s on 32 vCPUs (AMD EPYC).", "PBEsol permittivity and Born charges by perturbation theory in VASP, 2 runs (41 atoms): 1,563 to 1,993 s each on 32 vCPUs (AMD EPYC).", "r²SCAN+rVV10 forces on displaced atoms in VASP, 6 runs (41 atoms): 859 to 1,387 s each on 32 vCPUs (AMD EPYC, Intel Xeon).", "r²SCAN+rVV10 relaxation under constant forces in VASP, 2 runs (41 atoms): 801 to 1,536 s each on 32 vCPUs (Intel Xeon).", "r²SCAN+rVV10 levels on a fine mesh in VASP (41 atoms): 888 s on 32 vCPUs (AMD EPYC).", "PBEsol relaxation under constant forces in VASP, 2 runs (41 atoms): 324 to 337 s each on 32 vCPUs (AMD EPYC).", "PBEsol levels on a fine mesh in VASP, 2 runs (41 atoms): 571 to 609 s each on 32 vCPUs (AMD EPYC, Intel Xeon).", "LDA relaxation in VASP (41 atoms): 1,072 s on 32 vCPUs (AMD EPYC).", "LDA forces on displaced atoms in VASP, 3 runs (41 atoms): 174 to 1,274 s each on 32 vCPUs (AMD EPYC, Intel Xeon).", "LDA permittivity and Born charges by perturbation theory in VASP (41 atoms): 1,087 s on 32 vCPUs (AMD EPYC).", "LDA relaxation under constant forces in VASP, 2 runs (41 atoms): 237 to 267 s each on 32 vCPUs (AMD EPYC, Intel Xeon).", "LDA levels on a fine mesh in VASP (41 atoms): 597 s on 32 vCPUs (AMD EPYC).", "HSE06 single point in VASP (41 atoms): 1,109 s on 32 vCPUs (AMD EPYC).", "dielectric-dependent hybrid single point in VASP (41 atoms): 1,409 s on 32 vCPUs (AMD EPYC)."]}